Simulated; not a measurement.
{"material": "amorphous Sn₄₁In₃₄Ga₂₅ oxide", "family": "amorphous oxide semiconductors", "design": {"base": "Sn", "second": "In", "second_percent": 34, "third": "Ga", "third_percent": 25, "fourth": null, "fourth_percent": 0}, "nominal_atomic_percent": {"Ga": 9.24, "In": 12.57, "O": 63.03, "Sn": 15.16}, "method": "One cell of this glass, which learned potentials quenched from the melt and DFT then relaxed. One cell's values scatter about the glass's. Springs kept the hot anions from pairing. So fast a quench leaves more disorder than a real glass has, and the composition may really crystallise or unmix. VASP then calculated the cells in r²SCAN+rVV10 at one k-point, without spin. A cell counts as relaxed if no force is over 0.15 eV/Å. A learned potential proposes how the ions follow a strain or a field, and directions in which it slides are pinned. That can leave one cell's modulus a fifth too high. The moduli are Voigt's averages, an upper bound. Neighbours are counted within 1.32 times the cation's usual distance to its three nearest anions, and their means are over the cations. The mean bond length averages each kind of bond's median. The formation energy is from the elements' crystals and molecules, whose runs had their own cutoff and k-meshes, with no correction. The electrons' responses are plain r²SCAN's. ε∞ is from our DFT code, by perturbation theory on a 3×3×3 mesh, with the cells as VASP had relaxed them. The ions' part of κ is VASP's, with Born charges from a finite field at one k-point. The spectrum is VASP's, of independent electrons on a 3×3×3 mesh, with the empty bands raised by HSE06's shift. Tauc's line is fitted where α is 30,000 to 200,000 per cm, and no gap is given where it ends well below the cells' lowest transitions. The index is at 633 nm, from our DFT code's ε∞, with that spectrum's dispersion.", "check_against_measurements": {"summary": "Against measurements on dense films and bulk glasses of oxides and oxynitrides, this method's mean error, and its root-mean-square error in a change, were: density 1% low and 5% (45 cases); Young's modulus 18% low and 21% (29 cases); index 1% high and 3% (34 cases); dielectric constant κ 3% low and 37% (76 cases); Tauc gap 13% low and 23% (31 cases, and 1 with no value). Over amorphous materials of all sorts, they were 1% high and 2% for 50 bond lengths, and 1% high and 13% for 53 coordination numbers. No formation energy or thermal conductivity was compared. Those cases had ε∞ from VASP's finite field at one k-point, so the index and κ with our DFT code's ε∞ haven't been compared with measurements.", "properties": {"density": {"bar": "met", "least_change_taken_as_resolved": "12%"}, "Young's modulus": {"bar": "missed, with an error in a change of 21% (23% among films), against a bar of 11% and 64% for predicting no change", "least_change_taken_as_resolved": "26%"}, "refractive index": {"bar": "missed, with an error in a change of 4.1% among films, against a bar of 3.5% and 19% for predicting no change", "least_change_taken_as_resolved": "7%"}, "dielectric constant κ": {"bar": "missed, with an error in a change of 37% (45% among films), against a bar of 15% and 90% for predicting no change", "least_change_taken_as_resolved": "57%"}, "mean bond length": {"bar": "missed, with an error in a change of 2.7% among films, against a bar of 2% and 22% for predicting no change", "least_change_taken_as_resolved": "4%"}, "mean coordination number": {"bar": "missed, with an error in a change of 13% (15% among films), against a bar of 10% and 69% for predicting no change", "least_change_taken_as_resolved": "17%"}}}, "atoms_in_the_cell": {"Ga": 9, "In": 13, "O": 63, "Sn": 15}, "density_g_per_cm3": 6.311, "youngs_modulus_gpa": 111.635, "mean_coordination": 5.514, "mean_bond_length_angstrom": 2.066, "formation_energy_ev_per_atom": -1.825, "static_dielectric_constant": 13.353, "refractive_index": 2.084, "bulk_modulus_gpa": 99.248, "shear_modulus_gpa": 42.527, "electronic_dielectric_constant": 4.135, "hse06_gap_between_levels_at_gamma_ev": 2.281, "failures": [], "structure_from_the_learned_potential": {"cubic_cell_side_angstrom": 10.917, "positions_angstrom": {"Ga": [[9.014, 0.31, 9.881], [3.147, 7.206, 9.68], [9.664, 10.389, 2.051], [2.566, 1.067, 5.934], [6.287, 9.85, 9.224], [3.357, 0.038, 3.322], [10.417, 3.452, 6.318], [2.622, 4.196, 5.48], [10.077, 6.344, 6.059]], "In": [[6.964, 7.024, 8.223], [2.152, 8.781, 6.337], [10.742, 10.9, 4.822], [3.726, 10.273, 0.062], [8.11, 1.075, 6.569], [1.273, 0.65, 8.609], [3.112, 2.563, 0.68], [10.285, 5.877, 9.181], [0.876, 2.639, 3.229], [9.065, 5.095, 1.839], [7.346, 4.405, 6.47], [8.139, 7.797, 4.039], [5.027, 1.969, 8.321]], "O": [[0.575, 9.269, 1.601], [10.029, 3.61, 2.872], [5.115, 0.842, 3.566], [1.945, 9.956, 9.848], [7.815, 10.716, 8.592], [4.792, 3.766, 1.218], [1.195, 10.734, 6.545], [6.957, 8.271, 9.971], [7.662, 5.972, 3.113], [4.223, 8.265, 10.716], [5.89, 8.855, 7.675], [7.347, 8.55, 2.169], [8.549, 2.8, 7.621], [9.874, 1.872, 5.271], [7.981, 0.418, 2.542], [2.979, 7.523, 7.854], [9.892, 7.925, 9.295], [0.515, 2.562, 7.667], [3.114, 0.681, 1.548], [3.256, 5.852, 5.032], [9.227, 4.823, 10.691], [6.339, 3.24, 9.617], [4.226, 9.342, 2.974], [0.955, 3.719, 5.035], [3.352, 5.7, 10.79], [5.953, 0.694, 6.48], [2.959, 4.591, 7.281], [0.972, 4.745, 9.958], [2.994, 1.615, 7.668], [5.021, 6.1, 8.823], [10.68, 6.41, 1.528], [6.414, 5.835, 0.516], [10.441, 10.434, 8.86], [0.235, 8.008, 6.65], [6.763, 9.393, 4.58], [3.807, 3.281, 9.621], [0.017, 5.25, 7.301], [9.175, 10.288, 6.141], [5.05, 6.763, 2.501], [4.251, 8.02, 5.586], [2.126, 6.74, 2.45], [8.568, 7.507, 6.696], [9.055, 1.956, 10.502], [5.748, 10.026, 0.818], [4.935, 0.172, 9.397], [8.119, 5.277, 8.403], [10.076, 6.824, 4.259], [1.382, 7.296, 10.412], [10.394, 1.004, 2.829], [1.86, 3.799, 1.795], [1.846, 8.521, 4.264], [5.451, 4.182, 4.207], [3.6, 10.474, 5.548], [9.451, 10.017, 0.28], [1.802, 0.813, 4.092], [7.419, 2.251, 4.854], [9.84, 9.298, 3.577], [9.144, 4.682, 5.571], [7.524, 3.494, 2.062], [5.625, 3.26, 6.786], [6.161, 6.157, 6.394], [1.652, 2.018, 10.137], [3.412, 2.546, 5.093]], "Sn": [[1.953, 3.507, 8.713], [5.098, 4.706, 10.335], [6.029, 4.868, 2.475], [8.64, 2.244, 3.25], [8.293, 3.49, 9.539], [9.68, 9.001, 7.551], [3.586, 7.473, 3.67], [5.394, 9.702, 5.982], [5.418, 2.346, 4.951], [4.224, 6.232, 6.848], [0.277, 8.994, 10.541], [5.985, 7.838, 0.813], [0.408, 7.791, 2.998], [6.292, 10.253, 2.734], [1.561, 5.611, 0.834]]}}, "structure_relaxed_by_dft": {"cubic_cell_side_angstrom": 10.89, "positions_angstrom": {"Ga": [[8.976, 0.33, 9.862], [3.161, 7.187, 9.65], [9.605, 10.368, 2.043], [2.532, 1.07, 5.93], [6.241, 9.861, 9.258], [3.335, 0.029, 3.344], [10.365, 3.408, 6.328], [2.597, 4.19, 5.463], [10.069, 6.268, 5.998]], "In": [[6.967, 7.024, 8.203], [2.176, 8.765, 6.303], [10.701, 10.859, 4.812], [3.674, 10.241, 0.094], [8.06, 1.069, 6.596], [1.25, 0.63, 8.602], [3.119, 2.555, 0.684], [10.278, 5.838, 9.152], [0.877, 2.628, 3.208], [9.05, 5.11, 1.854], [7.329, 4.396, 6.452], [8.114, 7.782, 4.084], [5.029, 1.941, 8.315]], "O": [[0.556, 9.248, 1.585], [10.016, 3.625, 2.88], [5.09, 0.844, 3.571], [1.903, 9.91, 9.831], [7.646, 0.04, 8.641], [4.799, 3.748, 1.228], [1.17, 10.683, 6.548], [6.963, 8.27, 9.954], [7.64, 5.971, 3.139], [4.221, 8.248, 10.71], [5.939, 8.865, 7.661], [7.342, 8.543, 2.172], [8.575, 2.813, 7.594], [9.829, 1.837, 5.257], [7.946, 0.441, 2.543], [3.007, 7.521, 7.821], [9.852, 7.879, 9.235], [0.511, 2.52, 7.664], [3.079, 0.681, 1.573], [3.23, 5.853, 5.01], [9.218, 4.822, 10.677], [6.354, 3.216, 9.609], [4.218, 9.316, 2.937], [0.933, 3.68, 5.032], [3.36, 5.682, 10.772], [5.901, 0.708, 6.467], [2.95, 4.587, 7.262], [0.987, 4.707, 9.93], [2.983, 1.618, 7.654], [5.031, 6.087, 8.802], [10.653, 6.427, 1.487], [6.43, 5.82, 0.511], [10.363, 10.392, 8.811], [0.284, 7.933, 6.596], [6.741, 9.396, 4.568], [3.823, 3.27, 9.593], [0.019, 5.193, 7.276], [9.121, 10.251, 6.149], [5.042, 6.742, 2.483], [4.273, 7.998, 5.555], [2.131, 6.733, 2.425], [8.564, 7.472, 6.587], [9.151, 1.983, 10.475], [5.745, 10.042, 0.788], [4.81, 0.139, 9.357], [8.112, 5.277, 8.376], [10.085, 6.771, 4.205], [1.371, 7.265, 10.353], [10.369, 1.008, 2.795], [1.868, 3.8, 1.795], [1.854, 8.537, 4.227], [5.421, 4.182, 4.212], [3.58, 10.447, 5.534], [9.387, 9.97, 0.269], [1.769, 0.805, 4.1], [7.392, 2.251, 4.863], [9.802, 9.269, 3.581], [9.113, 4.642, 5.525], [7.516, 3.492, 2.073], [5.6, 3.272, 6.795], [6.168, 6.16, 6.364], [1.668, 1.986, 10.128], [3.395, 2.54, 5.067]], "Sn": [[1.968, 3.469, 8.689], [5.107, 4.689, 10.315], [6.021, 4.859, 2.484], [8.63, 2.255, 3.271], [8.303, 3.48, 9.525], [9.717, 8.927, 7.474], [3.586, 7.453, 3.649], [5.385, 9.685, 5.974], [5.396, 2.346, 4.958], [4.233, 6.202, 6.826], [0.242, 8.945, 10.51], [5.994, 7.818, 0.818], [0.416, 7.778, 2.978], [6.268, 10.244, 2.717], [1.56, 5.594, 0.823]]}}, "run_times": ["r²SCAN response to a field in our DFT code, 4 runs (100 to 103 atoms): 27 to 32 s each on one H100."]}